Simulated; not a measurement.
{"formula": "C6H4Br2O2S", "space_group": "Cc", "property": "electric field gradients and quadrupole couplings", "method": {"name": "r²SCAN+rVV10", "program": "dft", "known_error": "In our tests on 74 crystals, 83 quadrupole couplings of various elements lay typically 10% from the measured ones, and within 25% four times in five, though small ones can be far off."}, "notes": ["The gradients are for atoms at rest. Vzz is the tensor's principal value of largest size. A coupling is the size of eQVzz/h, for the isotope's tabulated quadrupole moment Q (Stone, IAEA, INDC(NDS)-0833, 2021). A site's number counts its element's sites in the structure's order.", "Our tests had no ²H. Where water or a CH₃, NH₃ or NH₄ group turns, a measured coupling is an average, and can be far smaller.", "The remaining notes are on the crystal's structure and ground state.", "In a crystal of molecules, the gap in r²SCAN+rVV10 was typically 35 to 45% narrower than by G₀W₀ in our tests."], "caution": "Some of these results are doubtful; see the notes after them.", "structure": {"cell": {"a": 24.997, "b": 4.95, "c": 15.543, "beta": 123.88}, "sites": [["C", "4a", 0, -0.006, 0], ["C", "4a", 0.0039, 0.2943, 0.3747], ["C", "4a", 0.0537, 0.0414, 0.9994], ["C", "4a", 0.0563, 0.1273, 0.4273], ["C", "4a", 0.1326, 0.3344, 0.7312], ["C", "4a", 0.1455, 0.2639, 0.0324], ["C", "4a", 0.1499, 0.3998, 0.2873], ["C", "4a", 0.1624, -0.0012, 0.5043], ["C", "4a", 0.2406, 0.2267, 0.8362], ["C", "4a", 0.2454, 0.3975, 0.9143], ["C", "4a", 0.2949, 0.0751, 0.8727], ["C", "4a", 0.3031, 0.3681, 0.0076], ["H", "4a", 0.0958, 0.3624, 0.6492], ["H", "4a", 0.1083, 0.3103, 0.2814], ["H", "4a", 0.1157, 0.19, 0.7646], ["H", "4a", 0.1246, 0.405, 0.9673], ["H", "4a", 0.1692, 0.2609, 0.2564], ["H", "4a", 0.1826, 0.1423, 0.5686], ["H", "4a", 0.188, 0.3538, 0.1001], ["H", "4a", 0.1965, 0.0323, 0.9827], ["O", "4a", 0.1002, 0.2211, 0.0611], ["O", "4a", 0.1054, 0.1159, 0.4145], ["O", "4a", 0.1881, 0.2217, 0.7375], ["O", "4a", 0.1974, 0.4371, 0.397], ["S", "4a", 0.3522, 0.1359, 0.0018], ["S", "4a", 0.4511, 0.2501, 0.9116], ["Br", "4a", 0.3094, 0.1633, 0.2944], ["Br", "4a", 0.3287, 0.4484, 0.6299], ["Br", "4a", 0.4824, 0.3454, 0.5902], ["Br", "4a", 0.4875, 0.0491, 0.2741]], "relaxed_in": "r²SCAN+rVV10", "starting_structure": "a measured one from the Crystallography Open Database"}, "values": {"sites": {"C1": {"Vzz_1e21_V_per_m2": 3.22, "asymmetry": 0.57}, "C2": {"Vzz_1e21_V_per_m2": 3.36, "asymmetry": 0.55}, "C3": {"Vzz_1e21_V_per_m2": 2.13, "asymmetry": 0.95}, "C4": {"Vzz_1e21_V_per_m2": 2.17, "asymmetry": 0.81}, "C5": {"Vzz_1e21_V_per_m2": 4.64, "asymmetry": 0.21}, "C6": {"Vzz_1e21_V_per_m2": 4.68, "asymmetry": 0.19}, "C7": {"Vzz_1e21_V_per_m2": 4.78, "asymmetry": 0.25}, "C8": {"Vzz_1e21_V_per_m2": 4.7, "asymmetry": 0.2}, "C9": {"Vzz_1e21_V_per_m2": 2.2, "asymmetry": 0.8}, "C10": {"Vzz_1e21_V_per_m2": 2.06, "asymmetry": 0.94}, "C11": {"Vzz_1e21_V_per_m2": 3.19, "asymmetry": 0.53}, "C12": {"Vzz_1e21_V_per_m2": 3.36, "asymmetry": 0.57}, "H1": {"Vzz_1e21_V_per_m2": 2.71, "asymmetry": 0.09, "isotope": "2H", "quadrupole_coupling_size_MHz": 0.187, "highest_NQR_line_MHz": 0.144}, "H2": {"Vzz_1e21_V_per_m2": 2.72, "asymmetry": 0.06, "isotope": "2H", "quadrupole_coupling_size_MHz": 0.188, "highest_NQR_line_MHz": 0.144}, "H3": {"Vzz_1e21_V_per_m2": 2.61, "asymmetry": 0.07, "isotope": "2H", "quadrupole_coupling_size_MHz": 0.18, "highest_NQR_line_MHz": 0.139}, "H4": {"Vzz_1e21_V_per_m2": 2.63, "asymmetry": 0.06, "isotope": "2H", "quadrupole_coupling_size_MHz": 0.182, "highest_NQR_line_MHz": 0.139}, "H5": {"Vzz_1e21_V_per_m2": 2.62, "asymmetry": 0.06, "isotope": "2H", "quadrupole_coupling_size_MHz": 0.181, "highest_NQR_line_MHz": 0.139}, "H6": {"Vzz_1e21_V_per_m2": 2.63, "asymmetry": 0.08, "isotope": "2H", "quadrupole_coupling_size_MHz": 0.182, "highest_NQR_line_MHz": 0.14}, "H7": {"Vzz_1e21_V_per_m2": 2.7, "asymmetry": 0.08, "isotope": "2H", "quadrupole_coupling_size_MHz": 0.186, "highest_NQR_line_MHz": 0.143}, "H8": {"Vzz_1e21_V_per_m2": 2.72, "asymmetry": 0.08, "isotope": "2H", "quadrupole_coupling_size_MHz": 0.188, "highest_NQR_line_MHz": 0.145}, "O1": {"Vzz_1e21_V_per_m2": 17.3, "asymmetry": 0.88, "isotope": "17O", "quadrupole_coupling_size_MHz": 10.7, "highest_NQR_line_MHz": 2.89}, "O2": {"Vzz_1e21_V_per_m2": 17.1, "asymmetry": 0.95, "isotope": "17O", "quadrupole_coupling_size_MHz": 10.6, "highest_NQR_line_MHz": 2.82}, "O3": {"Vzz_1e21_V_per_m2": 17.0, "asymmetry": 0.96, "isotope": "17O", "quadrupole_coupling_size_MHz": 10.5, "highest_NQR_line_MHz": 2.8}, "O4": {"Vzz_1e21_V_per_m2": 16.9, "asymmetry": 0.91, "isotope": "17O", "quadrupole_coupling_size_MHz": 10.5, "highest_NQR_line_MHz": 2.81}, "S1": {"Vzz_1e21_V_per_m2": 19.4, "asymmetry": 0.85, "isotope": "33S", "quadrupole_coupling_size_MHz": 32.6, "highest_NQR_line_MHz": 18.1}, "S2": {"Vzz_1e21_V_per_m2": 19.4, "asymmetry": 0.86, "isotope": "33S", "quadrupole_coupling_size_MHz": 32.5, "highest_NQR_line_MHz": 18.1}, "Br1": {"Vzz_1e21_V_per_m2": 81.1, "asymmetry": 0.04, "Vzz_axis": "towards a neighbouring C", "isotope": "79Br", "quadrupole_coupling_size_MHz": 605, "highest_NQR_line_MHz": 303}, "Br2": {"Vzz_1e21_V_per_m2": 80.7, "asymmetry": 0.05, "Vzz_axis": "towards a neighbouring C", "isotope": "79Br", "quadrupole_coupling_size_MHz": 603, "highest_NQR_line_MHz": 301}, "Br3": {"Vzz_1e21_V_per_m2": 80.8, "asymmetry": 0.05, "Vzz_axis": "towards a neighbouring C", "isotope": "79Br", "quadrupole_coupling_size_MHz": 603, "highest_NQR_line_MHz": 302}, "Br4": {"Vzz_1e21_V_per_m2": 80.3, "asymmetry": 0.02, "Vzz_axis": "towards a neighbouring C", "isotope": "79Br", "quadrupole_coupling_size_MHz": 599, "highest_NQR_line_MHz": 300}}}, "ground_state": {"method": "r²SCAN+rVV10", "program": "dft", "energy_above_hull_meV_per_atom": 357, "magnetic_order": "none"}, "notes_on_the_results": {"notes": ["By Löwdin's projections, Br1's p orbital along the axis of Vzz holds 1.15 electrons, and the two across it 1.94 each on average; Br2's p orbital along the axis of Vzz holds 1.16 electrons, and the two across it 1.94 each on average; Br3's p orbital along the axis of Vzz holds 1.16 electrons, and the two across it 1.94 each on average. These counts move charge from anions to cations, so they compare only between sites with like neighbours, and to about 0.03 electron. In our tests such counts followed large changes of a gradient, but not always those of about 10%.", "Where the asymmetry is near 1, Vzz's sign and axis say little."]}, "run_times": {"this_property": ["r²SCAN+rVV10 single point with electric field gradients (60 atoms, 48 k-points): 45 s on 16 vCPUs (Intel Xeon).", "r²SCAN+rVV10 single point (60 atoms, 48 k-points): 88 s on 16 vCPUs (Intel Xeon).", "Together these used 35 vCPU-minutes."]}}